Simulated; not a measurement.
{"material": "amorphous Ge₀.₇Ti₀.₃O₂ on 4H-SiC", "family": "amorphous insulators on GaN and silicon carbide", "design": {"channel": "4H-SiC", "host": "Ge", "guest": "Ti", "share": 0.3, "nitrogen": 0}, "what": "one cell of amorphous Ge₀.₇Ti₀.₃O₂", "formula": "Ti11Ge26O74", "method": "Quenched from the melt with the learned potential PET-MAD, which also gave the vibrations, and relaxed with its cell in r²SCAN (our DFT code). The gap with vibrations is from one snapshot, so its difference from the gap at rest is noisy. A gap is at Γ. It passes over one filled level for every 20 anions, and up to as many empty ones that are spread over fewer than ten atoms. The optical permittivity is from r²SCAN in VASP.", "check_against_measurements": {"summary": "Barriers for holes were compared with 18 photoemission values from three groups, mostly of simple oxides on GaN. A change of insulator within one group's values was 0.63 eV off, against 1.03 eV for predicting no change, but among the metal oxides alone it was hardly better than predicting no change. Barriers for electrons failed the same check (1.6 eV off, no better than no change), and oxynitrides, the interface's own dipole and the other properties are unchecked.", "properties": {"barrier for holes": {"bar": "missed, with an error in a change of 0.63 eV, where 0.5 was allowed and predicting no change gives 1.03", "least_change_taken_as_resolved": "0.65 eV"}}, "failed": {"barrier for electrons": "an error in a change of 1.63 eV, against a bar of 0.50 and 1.60 for predicting no change"}}, "known_limit": "Against 12 measured cases on GaN and SiC, ten of this method's conduction edges were within about 0.8 eV, as often high as low. MgO's was about 3 eV too low, and that of an oxide of Al and Ti 1.5 eV too high. So a change in the barrier for electrons between insulators was no better than predicting none.", "caveats": ["By our own rule, a cell is partly crystallised if its cations' strongest Bragg peak is over half a perfect crystal's. Glassy ones have 0.15 to 0.4 of it, and some lie between.", "The hybrid's gaps of these glasses can miss those of real films by about 2 eV either way. Silica's is 9.9 eV against a measured 8.9 (Afanas'ev and Stesmans, 2000), and MgO's barriers on GaN are 2.3 eV for holes and 0.1 for electrons, against a measured 1.2 and 2.8 (Supardan and colleagues, 2019)."], "quench_ps": 13.8, "partly_crystallised": false, "density_g_cm3": 3.168, "optical_permittivity_zz": 2.626, "gap_ev": {"r2scan": 3.918, "hse06": 5.091, "dielectric_dependent_pbe0": 7.195, "dielectric_dependent_pbe0_with_vibrations": 6.916}, "cations": {"Ge": {"anions_around": 4.038, "median_bond_angstrom": 1.749}, "Ti": {"anions_around": 4.636, "median_bond_angstrom": 1.832}}, "largest_force_left_ev_angstrom": 0.038, "structure_from_learned_potential": {"lattice_angstrom": [[12.345, 0.0, 0.0], [0.0, 12.345, 0.0], [0.0, 0.0, 12.345]], "sites_fractional": [["Ge", 0.9217, 0.4789, 0.6104], ["O", 0.7192, 0.769, 0.2897], ["O", 0.5982, 0.3442, 0.2954], ["Ti", 0.4542, 0.0711, 0.0936], ["Ti", 0.1155, 0.0714, 0.5986], ["Ti", 0.0702, 0.7094, 0.6573], ["Ti", 0.9047, 0.2209, 0.6999], ["O", 0.9779, 0.6123, 0.5952], ["O", 0.5577, 0.9692, 0.1163], ["O", 0.8989, 0.4219, 0.0238], ["O", 0.8415, 0.9291, 0.8371], ["O", 0.9793, 0.4334, 0.4691], ["Ge", 0.9662, 0.5148, 0.3479], ["O", 0.0257, 0.2132, 0.5743], ["Ge", 0.1229, 0.4926, 0.7744], ["O", 0.4153, 0.0517, 0.595], ["O", 0.3873, 0.3454, 0.6356], ["O", 0.8694, 0.497, 0.8031], ["O", 0.2011, 0.3676, 0.5086], ["O", 0.4805, 0.4418, 0.8346], ["Ti", 0.3667, 0.7179, 0.683], ["O", 0.9273, 0.8195, 0.2345], ["O", 0.7987, 0.5053, 0.5384], ["O", 0.7404, 0.8579, 0.0276], ["O", 0.4082, 0.8685, 0.73], ["O", 0.3402, 0.8496, 0.4963], ["Ge", 0.7976, 0.6189, 0.8315], ["O", 0.7987, 0.8912, 0.6185], ["Ge", 0.8426, 0.7091, 0.2563], ["O", 0.9737, 0.0509, 0.6779], ["Ti", 0.551, 0.5674, 0.8084], ["O", 0.4923, 0.1566, 0.9821], ["O", 0.5077, 0.031, 0.3909], ["O", 0.2857, 0.5948, 0.2093], ["Ge", 0.0293, 0.8304, 0.136], ["Ge", 0.5373, 0.8759, 0.8021], ["O", 0.4396, 0.1584, 0.2127], ["Ge", 0.9412, 0.404, 0.8914], ["Ge", 0.4434, 0.1761, 0.8517], ["O", 0.3409, 0.2721, 0.8465], ["O", 0.4432, 0.6718, 0.5622], ["O", 0.8345, 0.624, 0.1409], ["O", 0.0941, 0.7036, 0.1328], ["Ge", 0.6016, 0.8521, 0.0507], ["O", 0.6721, 0.5968, 0.8936], ["O", 0.159, 0.1493, 0.185], ["Ge", 0.6655, 0.54, 0.5537], ["Ge", 0.6449, 0.1138, 0.7157], ["O", 0.3188, 0.0156, 0.0808], ["O", 0.6633, 0.6787, 0.5166], ["O", 0.4644, 0.4494, 0.1418], ["Ge", 0.4634, 0.78, 0.4744], ["Ge", 0.5127, 0.3664, 0.4068], ["O", 0.61, 0.7751, 0.7384], ["Ge", 0.3383, 0.9969, 0.7011], ["O", 0.2393, 0.3583, 0.2119], ["O", 0.0018, 0.8268, 0.7125], ["Ge", 0.3677, 0.388, 0.7689], ["O", 0.6054, 0.9973, 0.788], ["O", 0.0814, 0.6251, 0.7823], ["O", 0.6192, 0.5373, 0.6871], ["O", 0.0487, 0.4245, 0.6708], ["Ti", 0.1973, 0.8594, 0.4431], ["Ge", 0.0701, 0.3193, 0.4896], ["O", 0.1287, 0.9988, 0.4778], ["O", 0.973, 0.8746, 0.015], ["O", 0.4548, 0.2437, 0.4507], ["O", 0.5171, 0.8447, 0.9361], ["O", 0.5505, 0.2089, 0.7634], ["Ge", 0.8553, 0.8398, 0.9455], ["Ge", 0.5933, 0.4497, 0.2002], ["O", 0.1162, 0.9327, 0.1737], ["O", 0.5642, 0.7372, 0.1245], ["O", 0.2021, 0.9782, 0.6861], ["O", 0.7932, 0.6819, 0.704], ["O", 0.489, 0.7571, 0.3386], ["Ge", 0.1812, 0.2496, 0.2809], ["O", 0.1965, 0.776, 0.3201], ["Ge", 0.905, 0.9277, 0.7086], ["Ge", 0.5951, 0.7081, 0.2595], ["O", 0.58, 0.4421, 0.5015], ["Ge", 0.2217, 0.0218, 0.1853], ["O", 0.7027, 0.4339, 0.114], ["Ge", 0.5331, 0.0093, 0.5257], ["O", 0.2307, 0.7045, 0.6713], ["O", 0.2736, 0.2052, 0.3817], ["O", 0.2988, 0.0051, 0.3049], ["O", 0.098, 0.552, 0.3139], ["Ti", 0.3975, 0.1168, 0.3433], ["O", 0.6369, 0.0883, 0.5761], ["O", 0.0794, 0.431, 0.8952], ["Ti", 0.3103, 0.271, 0.534], ["O", 0.9308, 0.2738, 0.8364], ["O", 0.3997, 0.4426, 0.3608], ["O", 0.6107, 0.5689, 0.2777], ["O", 0.116, 0.7799, 0.522], ["O", 0.778, 0.1486, 0.7304], ["O", 0.063, 0.2773, 0.3523], ["O", 0.377, 0.0539, 0.8237], ["Ge", 0.1666, 0.6595, 0.2479], ["O", 0.8644, 0.3411, 0.6381], ["O", 0.9005, 0.4341, 0.2508], ["Ge", 0.8352, 0.4813, 0.1331], ["O", 0.8736, 0.7029, 0.915], ["O", 0.4306, 0.6535, 0.7975], ["O", 0.2629, 0.4816, 0.7665], ["Ti", 0.709, 0.7723, 0.6266], ["O", 0.2338, 0.1704, 0.6033], ["O", 0.5636, 0.869, 0.5364], ["Ti", 0.3429, 0.461, 0.2278], ["O", 0.8892, 0.632, 0.366]]}, "structure_after_r2scan": {"lattice_angstrom": [[12.22, -0.172, 0.009], [-0.172, 12.292, -0.042], [0.009, -0.042, 12.559]], "sites_fractional": [["Ge", 0.9244, 0.4729, 0.6065], ["O", 0.7206, 0.7702, 0.2895], ["O", 0.5986, 0.3495, 0.2952], ["Ti", 0.4588, 0.0783, 0.0903], ["Ti", 0.1173, 0.0726, 0.5952], ["Ti", 0.0716, 0.7091, 0.657], ["Ti", 0.9077, 0.22, 0.7025], ["O", 0.9814, 0.6081, 0.5927], ["O", 0.5655, 0.9795, 0.1028], ["O", 0.8978, 0.4145, 0.0281], ["O", 0.8511, 0.9285, 0.8432], ["O", 0.975, 0.4263, 0.4659], ["Ge", 0.9616, 0.5122, 0.3488], ["O", 0.0231, 0.2097, 0.5682], ["Ge", 0.1194, 0.4958, 0.7772], ["O", 0.4217, 0.0507, 0.6071], ["O", 0.3805, 0.3574, 0.6278], ["O", 0.8632, 0.4928, 0.8128], ["O", 0.1937, 0.3693, 0.4971], ["O", 0.4765, 0.4292, 0.8332], ["Ti", 0.3712, 0.7108, 0.6831], ["O", 0.9327, 0.8144, 0.239], ["O", 0.7978, 0.4997, 0.5429], ["O", 0.7437, 0.856, 0.0289], ["O", 0.4079, 0.8627, 0.7326], ["O", 0.3402, 0.856, 0.4908], ["Ge", 0.7976, 0.6167, 0.8359], ["O", 0.8035, 0.8948, 0.6267], ["Ge", 0.8419, 0.7054, 0.2592], ["O", 0.9797, 0.0544, 0.684], ["Ti", 0.5491, 0.557, 0.8098], ["O", 0.4828, 0.1703, 0.9809], ["O", 0.506, 0.0386, 0.3973], ["O", 0.2889, 0.6002, 0.2165], ["Ge", 0.032, 0.826, 0.1388], ["Ge", 0.5389, 0.8749, 0.8038], ["O", 0.4462, 0.16, 0.2122], ["Ge", 0.9385, 0.4036, 0.896], ["Ge", 0.4396, 0.176, 0.8495], ["O", 0.3301, 0.2609, 0.8273], ["O", 0.442, 0.6748, 0.5586], ["O", 0.8368, 0.6214, 0.1438], ["O", 0.0973, 0.7004, 0.1346], ["Ge", 0.6031, 0.8554, 0.0483], ["O", 0.6688, 0.5957, 0.894], ["O", 0.1674, 0.1492, 0.1768], ["Ge", 0.6668, 0.5418, 0.5576], ["Ge", 0.6452, 0.1143, 0.719], ["O", 0.3252, 0.0113, 0.0833], ["O", 0.6705, 0.6804, 0.5223], ["O", 0.4599, 0.4473, 0.1414], ["Ge", 0.4618, 0.7844, 0.4733], ["Ge", 0.5126, 0.3708, 0.404], ["O", 0.6091, 0.7774, 0.735], ["Ge", 0.3401, 0.9911, 0.7057], ["O", 0.2279, 0.366, 0.2083], ["O", 0.0069, 0.8285, 0.7115], ["Ge", 0.3602, 0.3842, 0.7627], ["O", 0.607, 0.9991, 0.7949], ["O", 0.08, 0.629, 0.7819], ["O", 0.6167, 0.5354, 0.6878], ["O", 0.0467, 0.4239, 0.6755], ["Ti", 0.1951, 0.8613, 0.4434], ["Ge", 0.0643, 0.3106, 0.4775], ["O", 0.1253, 0.9988, 0.4765], ["O", 0.9781, 0.8713, 0.0202], ["O", 0.4557, 0.2473, 0.4512], ["O", 0.5204, 0.8374, 0.9344], ["O", 0.5509, 0.2089, 0.765], ["Ge", 0.8599, 0.8382, 0.9491], ["Ge", 0.5899, 0.4515, 0.1983], ["O", 0.117, 0.9326, 0.1781], ["O", 0.5591, 0.7466, 0.1278], ["O", 0.203, 0.9806, 0.6821], ["O", 0.7974, 0.6813, 0.7113], ["O", 0.488, 0.7584, 0.3402], ["Ge", 0.1794, 0.2499, 0.2735], ["O", 0.1927, 0.7786, 0.3215], ["Ge", 0.9115, 0.9293, 0.7154], ["Ge", 0.5923, 0.7128, 0.2584], ["O", 0.575, 0.4514, 0.4981], ["Ge", 0.2264, 0.0212, 0.1845], ["O", 0.699, 0.4332, 0.1129], ["Ge", 0.534, 0.013, 0.5284], ["O", 0.2332, 0.7018, 0.6685], ["O", 0.2767, 0.2146, 0.3702], ["O", 0.2992, 0.0094, 0.3048], ["O", 0.0952, 0.5536, 0.3179], ["Ti", 0.4001, 0.122, 0.3411], ["O", 0.6412, 0.0902, 0.5814], ["O", 0.0771, 0.4393, 0.899], ["Ti", 0.308, 0.2808, 0.5236], ["O", 0.933, 0.2747, 0.8364], ["O", 0.3958, 0.4391, 0.3579], ["O", 0.6064, 0.5731, 0.2721], ["O", 0.1165, 0.7797, 0.5235], ["O", 0.7812, 0.1453, 0.7371], ["O", 0.0574, 0.2656, 0.3441], ["O", 0.3786, 0.0464, 0.8286], ["Ge", 0.1665, 0.6599, 0.2503], ["O", 0.8636, 0.3358, 0.6379], ["O", 0.8978, 0.4304, 0.2506], ["Ge", 0.8347, 0.4779, 0.1341], ["O", 0.8753, 0.7008, 0.9196], ["O", 0.4322, 0.6437, 0.7948], ["O", 0.2601, 0.4807, 0.7698], ["Ti", 0.7162, 0.7713, 0.6334], ["O", 0.2364, 0.1727, 0.5876], ["O", 0.5642, 0.8731, 0.5336], ["Ti", 0.3394, 0.4638, 0.2277], ["O", 0.8822, 0.6266, 0.368]]}, "run_times": ["r²SCAN and HSE06 on the channel's crystal in our DFT code (8 atoms): 8 s on 16 vCPUs (Intel Xeon).", "melt, quench and vibrations of the glass with PET-MAD, 6 runs (111 atoms): 2,378 to 5,101 s each on 4 vCPUs (AMD EPYC).", "r²SCAN relaxation of the glass in our DFT code, 6 runs (111 atoms): 291 to 815 s each on 16 vCPUs (Intel Xeon).", "levels of the glass in our DFT code, once with HSE06 and twice with dielectric-dependent PBE0, 6 runs (111 atoms): 622 to 1,038 s each on 16 vCPUs (Intel Xeon).", "melt and quench of the insulator on the channel with PET-MAD, 10 runs (282 atoms): 1,176 to 2,653 s each on 16 vCPUs (AMD EPYC).", "r²SCAN relaxation of the stack in our DFT code, 10 runs (378 atoms): 269 to 548 s each on 16 vCPUs (Intel Xeon)."]}